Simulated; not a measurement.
{"formula": "Li2In2SiS6", "space_group": "Cc", "property": "relaxed structure and ground state", "method": {"name": "vdW-DF3-opt2", "program": "VASP 6.6.1", "in_general": "The crystal is relaxed with density functional theory in VASP, a plane-wave PAW code, using vdW-DF3-opt2, a nonlocal van der Waals functional, with spin. DFT starts from a learned potential's guess (PET-MAD or PET-OMat) where that lies near the starting structure, and from the starting structure too where the guess goes far. A few collinear magnetic orders are tried wherever a moment survives, and the relaxation keeps the starting symmetry unless such an order lowers it. All this is at 0 K, for perfectly ordered crystals, without zero-point energy, spin–orbit coupling or a Hubbard U. VASP gives the energies, forces and stresses, and our own optimiser moves the atoms and the cell, with the stress corrected for the finite cutoff."}, "values": {"volume_Å3_per_atom": 21.7, "density_g_per_cm3": 3.23, "formation_energy_eV_per_atom": -0.915, "band_gap_eV": 1.99, "least_direct_gap_eV": 1.99, "magnetic_order": "none"}, "structure": {"cell": {"a": 12.091, "b": 6.974, "c": 12.083, "beta": 110.4}, "sites": [["Li", "4a", 0, 0.1034, 0], ["Li", "4a", 0.2094, 0.2997, 0.6617], ["In", "4a", 0.024, 0.3967, 0.3114], ["In", "4a", 0.3428, 0.0721, 0.0062], ["Si", "4a", 0.2755, 0.2345, 0.2496], ["S", "4a", 0.0187, 0.25, 0.4967], ["S", "4a", 0.1981, 0.2675, 0.0632], ["S", "4a", 0.2041, 0.0167, 0.798], ["S", "4a", 0.231, 0.4804, 0.3305], ["S", "4a", 0.3939, 0.2363, 0.6186], ["S", "4a", 0.4622, 0.2453, 0.3032]], "relaxed_in": "vdW-DF3-opt2", "starting_structure": "a measured one from the Crystallography Open Database", "before_relaxation": {"space_group": "Cc", "cell": {"a": 12.074, "b": 7.022, "c": 12.08, "beta": 110.06}, "sites": [["Li", "4a", 0, 0.0979, 0], ["Li", "4a", 0.2106, 0.3069, 0.6538], ["In", "4a", 0.0235, 0.402, 0.3089], ["In", "4a", 0.3443, 0.0703, 0.0039], ["Si", "4a", 0.2761, 0.2326, 0.2491], ["S", "4a", 0.0171, 0.2553, 0.4912], ["S", "4a", 0.2023, 0.2611, 0.0637], ["S", "4a", 0.2066, 0.0141, 0.7994], ["S", "4a", 0.2287, 0.4776, 0.3252], ["S", "4a", 0.397, 0.2287, 0.6183], ["S", "4a", 0.4616, 0.2431, 0.3035]]}}, "measured": ["Measured at an unlisted temperature: a = 12.074 Å, b = 7.022 Å, c = 12.080 Å and β = 110.06° (Yin et al., Inorganic Chemistry, 2012; COD 4329223). The relaxed volume is 0.7% smaller. In the measured cell, the relaxed fractional coordinates put every atom within 0.09 Å of its measured place."], "notes_on_the_results": {"notes": ["Relaxed Li₂In₂SiS₆: space group Cc, 22 atoms in the primitive cell, 21.70 Å³ per atom, 3.23 g/cm³", "Neighbours: Li1 has 4 S at 2.48 to 2.52 Å [LiS₄, with angles of 86 to 122°]. Li2 has 5 S (4 at 2.49 to 2.59 and 1 at 3.23 Å). In1 and In2 have 4 S at 2.48 to 2.53 Å [InS₄, with angles of 93 to 119°]. Si has 4 S (2 at 2.12 and 2 at 2.13 Å) [SiS₄ tetrahedron, angles 104 to 116°]. S1 has 2 Li at 2.48 and 2.49 Å and 2 In at 2.48 and 2.50 Å. S2 has 1 Si at 2.13 Å, 1 In at 2.50 Å and 2 Li at 2.52 and 3.23 Å. S3, S4 and S6 have 1 Si at 2.12 to 2.13 Å, 1 In at 2.50 to 2.53 Å and 1 Li at 2.49 to 2.59 Å. S5 has 2 In at 2.49 and 2.50 Å and 2 Li at 2.50 Å. The shortest Li–Si distance is 3.42 Å, In–Si 3.50 Å, In–In 3.74 Å, Li–In 3.79 Å and Li–Li 3.83 Å.", "DFT ends in this structure both from the starting structure and from a learned potential's guess.", "Formation energy: −0.915 eV per atom, from bcc Li (space group Im-3m), tetragonal In (space group I4/mmm), Si (space group Fd-3m) and orthorhombic S₈ (space group Fddd).", "Magnetism: no moments survive from a start with parallel spins.", "Band gap (vdW-DF3-opt2): 1.99 eV, direct, at Γ."]}, "run_times": {"this_calculation": ["The learned potential PET-MAD, first guess at the structure, which DFT may not use (22 atoms): 13 s on 4 vCPUs (AMD EPYC).", "VASP, vdW-DF3-opt2 single point, 3 runs (22 atoms): from 94 s (15 k-points, spin-polarised, light settings) to 7.0 min (60 k-points) on 32 vCPUs, summing to 10 min.", "The learned potential PET-OMat, finite-difference Hessian to precondition DFT's relaxation, 2 runs (22 atoms): 12 to 14 s each on 4 vCPUs (AMD EPYC).", "VASP, vdW-DF3-opt2 relaxation, 2 runs (22 atoms): 3.5 min (15 k-points, 3 steps) and 4.9 min (9 k-points, 5 steps) on 32 vCPUs (AMD EPYC).", "VASP, vdW-DF3-opt2 single point with band energies (22 atoms, 24 k-points, bands at 59 k-points): 4.1 min on 32 vCPUs (Intel Xeon).", "Together these used 12 vCPU-hours."]}}